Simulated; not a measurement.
{"formula": "LaCe3Y2N6", "space_group": "C2/m", "property": "plasma frequency and Fermi velocity", "method": {"name": "r²SCAN", "program": "The DFT code and BoltzTraP2 26.3.1", "known_error": "In our tests on 28 metals, its plasma frequencies missed the measured ones by 13% in the median and were mostly too high, most of all in the magnets Fe and FeSn, at 1.7 and 2.6 times the measured."}, "notes": ["BoltzTraP2 interpolated the bands from 3496 irreducible k-points. The sums over the Fermi surface are at 300 K, without spin–orbit coupling. The plasma frequency is Drude's, unscreened. All electrons are taken to have one mean free path λ, which isn't calculated. Correlations that make electrons heavier are left out.", "These are the figures of the magnetic order that is given, and can change much with that order.", "Where Ce's 4f states lie at the Fermi level, their correlation can make the real velocity and plasma frequency far lower.", "The remaining notes are on the crystal's structure and ground state.", "r²SCAN leaves the 4f electron of trivalent Ce at the Fermi level, which can make an insulator a metal. A partly filled 4f shell has several states in r²SCAN, and a calculation can end in one that is up to 0.1 eV per atom above the lowest.", "r²SCAN can give a metal moments that are too large, or that the real one lacks, and can choose the wrong order."], "caution": "The crystal's structure or ground state is in some doubt; see the notes after the results.", "structure": {"cell": {"a": 6.196, "b": 10.73, "c": 6.179, "beta": 109.47}, "sites": [["La", "2a", 0, 0, 0], ["Ce", "2d", 0, 0.5, 0.5], ["Ce", "4h", 0, 0.1675, 0.5], ["Y", "4g", 0, 0.3336, 0], ["N", "4i", 0.2654, 0, 0.7503], ["N", "8j", 0.2417, 0.326, 0.7474]], "relaxed_in": "r²SCAN", "starting_structure": "a calculated one from the Alexandria database"}, "values": {"plasma_frequency_eV": 1.94, "rms_fermi_velocity_1e5_m_per_s": 2.0, "resistivity_times_mean_free_path_1e-16_ohm_m2": 30.8, "lowest_plasma_frequency_eV": 1.67, "highest_plasma_frequency_eV": 2.09, "resistivity_times_mean_free_path_along_best_axis_1e-16_ohm_m2": 26.0, "resistivity_times_mean_free_path_along_worst_axis_1e-16_ohm_m2": 43.3}, "ground_state": {"method": "r²SCAN", "program": "dft", "energy_above_hull_meV_per_atom": 23, "magnetic_order": "antiferromagnetic", "kind_of_order_is_decided_in_this_method": false}, "notes_on_the_results": {"notes": ["The plasma frequency is 2.09 eV at 2° from a, 2.03 along b and 1.67 at 2° from the normal to the ab plane, with a root mean square of 1.94. On their own k-mesh, these sums have 0.58 states per eV and atom at the Fermi level.", "The resistivity times λ is 26.0 × 10⁻¹⁶ Ω m² at 2° from a, 27.8 along b and 43.3 at 2° from the normal to the ab plane, with a harmonic mean of 30.8.", "The remaining notes are on the crystal's structure and ground state.", "The magnetic order is undecided, since the lowest states are too close to rank with confidence."]}, "run_times": {"this_property": ["r²SCAN single point with band energies, 18 runs (24 atoms, 256 k-points, spin-polarised): from 1.9 min (bands at 352 k-points) to 4.3 min (bands at 437 k-points) on 16 vCPUs (Intel Xeon), summing to 57 min.", "BoltzTraP2, band interpolation and Boltzmann transport, 4 runs (24 atoms, 18 bands): from 5 s (65 irreducible k-points) to 10 s (1,057 irreducible k-points) on 4 vCPUs (Intel Xeon), summing to 27 s.", "BoltzTraP2, band interpolation and Boltzmann transport (24 atoms, 18 bands, 3,496 irreducible k-points): 32 s on 32 vCPUs (AMD EPYC).", "Together these used 16 vCPU-hours."]}}